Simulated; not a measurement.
{"material": "amorphous Ge₃₅Sb₃₁Se₂₅S₉", "nominal_atomic_percent": {"Ge": 35.0, "S": 9.0, "Sb": 31.0, "Se": 25.0}, "how_its_cells_were_made": "A learned potential (a NEP) cooled 6 melts of about 100 atoms (starting temperature 1200 K) at 0.7 K/ps, under 0.3 GPa, and another, PET-MAD, annealed them. VASP, in r²SCAN+rVV10 without spin, then relaxed each glass's atoms and volume at 0 K. The melts were cooled under a load, which was chosen to bring six trial glasses near their measured densities. So fast a quench leaves more disorder than a real glass has, and the composition may really crystallise or unmix.", "cells": 6, "density": {"method": "The volume that VASP's r²SCAN+rVV10 gave after the learned potential's quench.", "known_error": "It was about 4% under the measured density in 32 chalcogenide glasses and films.", "g_per_cm3": 5.1}, "thermal_conductivity": {"method": "Calculated by the harmonic theory of Allen and Feldman, in r²SCAN+rVV10 without spin, by our plane-wave PAW DFT code. That relaxed each cell's atoms again at its volume, to 0.003 eV/Å, and found its force constants by perturbation theory, at 300 eV and Γ. They were interpolated to 4×4×4 wavevectors, with the long-ranged forces of the Born charges. Those forces are left out in cells 1, 2, 3 and 6, and the levels there are smeared by 0.05 eV. A mode's diffusivity sums its couplings to the others by the heat flux, and we gave that sum's delta function a Gaussian's standard deviation of 0.4 to 0.44 meV, which is four spacings of the lower half of the modes. The modes have Bose–Einstein statistics, and the structure is frozen at every temperature. Anharmonicity, the long free paths of sound waves, any electrons' heat and a film's interfaces are left out.", "known_error": "It usually reads low, and it failed its check on changes. For about 35 chalcogenide glasses and films at room temperature, it gave a median of about 0.75 of the measured value, and 0.6 to 1.15 for eight in ten. Most bulk selenides read about 0.7, as did Ge₂Sb₂Te₅, the best-measured film, while one laboratory's films and two Te-rich glasses mostly read high. It followed the changes among bulk Ge–Ga–Se glasses, but among like tellurides it did worse than assuming none. Other temperatures are unchecked, and many such glasses soften or crystallise below 600 K.", "numerical_tests": "In tests on about ten chalcogenide cells, another k-point moved the value at 300 K by up to 4%, and the recommended 500 eV by about 1% at most. Leaving out the Born charges' forces lowered it by 2 to 6%. VASP's force constants, with our own sum, gave 7% more in one cell. Twice the atoms moved GeSe₂'s by −1 ± 3%.", "cautions": ["Some of these results are doubtful; see the notes after them."], "at_300_k_w_per_m_k": 0.174, "its_standard_error_over_the_cells": 0.003, "by_cell_at_300_k_w_per_m_k": {"1": 0.171, "2": 0.164, "3": 0.181, "4": 0.18, "5": 0.172, "6": 0.177}, "thermal_diffusivity_at_300_k_mm2_per_s": 0.124, "by_temperature_w_per_m_k": {"100 K": 0.158, "150 K": 0.167, "200 K": 0.171, "250 K": 0.173, "300 K": 0.174, "400 K": 0.175, "500 K": 0.176, "600 K": 0.176}, "notes_on_the_results": {"cautions": ["In cell 1, some interpolated modes away from Γ are imaginary, and are left out.", "Cell 2: Its response to a field was very uneven, or off by over 10% by the program's estimate, so it was run again without the field.", "Cell 5: It had an imaginary mode of 0.8 cm⁻¹ at Γ, and was pushed along that and relaxed again."]}}, "minimum_thermal_conductivity": {"method": "Cahill and Pohl's formula, for comparison, with the speeds of sound from Voigt's averages of VASP's r²SCAN+rVV10 elastic constants. For those a learned potential proposed how the ions follow a strain.", "known_error": "It reads high. For about 35 chalcogenides, the value at 300 K was a median 1.3 times the measured one, and 1.1 to 2.1 for eight in ten. Such cells' Young's moduli average about 14% under the measured ones, so the speeds are probably a little low.", "longitudinal_and_transverse_speeds_km_per_s": [2.84, 1.59], "at_300_k_w_per_m_k": 0.36, "at_high_temperature_w_per_m_k": 0.36}, "thermodynamics": {"method": "Our harmonic sums over the same r²SCAN+rVV10 modes of our DFT code, at constant volume.", "known_error": "They weren't checked against measurements. They leave out anharmonicity, expansion, the glass transition and the configurational entropy.", "heat_capacity_j_per_g_k": {"100 K": 0.204, "150 K": 0.243, "200 K": 0.261, "250 K": 0.271, "300 K": 0.276, "400 K": 0.282, "500 K": 0.285, "600 K": 0.287}, "vibrational_entropy_at_300_k_j_per_k_and_mole_of_atoms": 40.5, "zero_point_energy_mev_per_atom": 26.3}, "vibrations": {"method": "Our sums over the same harmonic r²SCAN+rVV10 modes and Allen–Feldman diffusivities of our DFT code, with the cells pooled. A participation ratio is 1 where all atoms share a mode's energy equally.", "known_error": "They weren't checked against measurements. In four cells of various glasses, VASP's wavenumbers agreed within about 5 cm⁻¹ (root mean square). So small a cell describes the lowest band poorly, and overstates a localised mode's participation ratio.", "columns": ["per cent of the modes", "their mean diffusivity in mm²/s", "per cent of the conductivity at 300 K", "their mean participation ratio at Γ", "per cent of the infrared intensity at Γ, by the Born charges of cells 4 and 5"], "by_wavenumber_per_cm": {"0 to 50": [13.3, 0.352, 39.7, 0.43, 4.7], "50 to 100": [28.1, 0.18, 42.7, 0.46, 13.2], "100 to 150": [16.1, 0.074, 9.9, 0.28, 15.6], "150 to 200": [15.5, 0.036, 4.5, 0.16, 15.1], "200 to 250": [14.1, 0.019, 2.0, 0.11, 15.8], "250 to 300": [8.9, 0.017, 1.1, 0.08, 18.3], "300 to 350": [2.3, 0.003, 0.0, 0.03, 8.1], "350 to 400": [1.6, 0.004, 0.0, 0.03, 9.2], "400 to 450": [0.1, 0.0, 0.0, 0.02, 0.0]}}, "run_times": ["r²SCAN+rVV10 relaxation, perturbation theory and Allen–Feldman sums in our DFT code, 4 runs (97 to 103 atoms): 788 to 995 s each on 16 vCPUs (AMD EPYC).", "r²SCAN+rVV10 relaxation, perturbation theory with a field and Allen–Feldman sums in our DFT code, 3 runs (97 to 103 atoms): 905 to 1,669 s each on 16 vCPUs (AMD EPYC)."]}